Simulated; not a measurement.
{"formula": "Cs3NdBi2Te6", "space_group": "C2/m", "property": "effective masses", "method": {"name": "r²SCAN+rVV10 without spin–orbit coupling or phonons, as the bare bands' conductivity masses, averaged over each edge's carriers at 300 K", "program": "Our DFT code and BoltzTraP2 26.3.1", "known_error": "Without spin–orbit coupling, masses in compounds of Tl, Pb, Bi, Po or At can be far off, and in our tests on two lead chalcogenides were about four times the measured ones or more."}, "notes": ["A carrier's mass is the harmonic mean over directions.", "The distance to the next band is the least at one k-point, among the states within 0.1 eV of the edge.", "Spin–orbit coupling on its heavy atoms can change the masses markedly.", "Real 4f levels, which are left out, can lie within the gap, and then take the place of a band edge.", "Coordinates of k are in the reciprocal axes of the conventional cell.", "The remaining notes are on the crystal's structure and ground state.", "Nd is calculated as trivalent, with its 4f electrons held in the core, so their moment and levels are left out. Its PAW file is pslibrary's, regenerated with an added f projector that was set by agreement with VASP.", "Without spin–orbit coupling, the gap in r²SCAN+rVV10 of a compound of Pb, Bi or Po can be far wider than the real one, as it is in PbTe and Bi₂Te₃.", "With spin–orbit coupling a gap in r²SCAN+rVV10 is usually too narrow, so it needn't be nearer the real one than the gap without.", "The ground state's values with spin–orbit coupling are our DFT code's without it, plus the changes that VASP finds in r²SCAN, since our DFT code can't add it with our PAW files that hold 4f electrons in the core."], "caution": "The crystal's structure or ground state is in some doubt; see the notes after the results.", "values": {"electron_mass_mₑ": 0.52, "electron_masses_by_direction_mₑ": {"at 3° from a": 0.33, "along b": 0.4, "at 3° from the normal to the ab plane": 4.2}, "electron_density_of_states_mass_mₑ": 0.77, "effective_density_of_conduction_states_at_300_K_per_cm3": 1.7e+19, "conduction_bottom_at": "zone-boundary point k = (0, 0, 0.5)", "distance_to_the_next_conduction_band_eV": 0.33, "hole_mass_mₑ": 1.2, "hole_masses_by_direction_mₑ": {"along b": 0.87, "at 2° from a": 0.92, "at 2° from the normal to the ab plane": 4.7}, "hole_density_of_states_mass_mₑ": 4.2, "effective_density_of_valence_states_at_300_K_per_cm3": 2.1e+20, "valence_top_at": "zone-boundary point k = (0, 1, 0.5)", "distance_to_the_next_valence_band_eV": 0.0}, "structure": {"cell": {"a": 7.981, "b": 13.824, "c": 9.256, "beta": 106.71}, "sites": [["Cs", "2a", 0, 0, 0], ["Cs", "4g", 0, 0.3348, 0], ["Nd", "2d", 0, 0.5, 0.5], ["Bi", "4h", 0, 0.1668, 0.5], ["Te", "4i", 0.2281, 0, 0.6946], ["Te", "8j", 0.2336, 0.3316, 0.6955]], "relaxed_in": "r²SCAN+rVV10", "starting_structure": "a calculated one from the Alexandria database"}, "ground_state": {"method": "r²SCAN+rVV10", "program": "our DFT code", "energy_above_hull_meV_per_atom": 6, "magnetic_order_without_4f_moments": "none"}, "notes_on_the_results": {"notes": ["The remaining notes are on the crystal's structure and ground state.", "The ground state's band edges weren't searched for again with spin–orbit coupling, so its gap with that may be too wide."]}, "run_times": {"this_property": ["Our DFT code, r²SCAN+rVV10 single point with band energies, 6 runs (12 atoms, 3×3×3 k-mesh): from 14 s (bands at 38 k-points) to 66 s (bands at 266 k-points) on 16 vCPUs (Intel Xeon), summing to 4.2 min.", "BoltzTraP2, band interpolation and Boltzmann transport (12 atoms, 9 bands, 786 irreducible k-points): 18 s on 4 vCPUs (Intel Xeon).", "Together these used 68 vCPU-minutes."]}}